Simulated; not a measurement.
{"film": "amorphous Al₃O₃N", "guest": "Au", "charge": "+1", "method": "Plane-wave PAW DFT in our DFT code, at Γ, in fixed periodic cells with one added atom of the guest. Many starts were proposed by a learned potential, and r²SCAN found every structure here, with a cutoff of 330 eV, coarse grids and a held total spin. Energies are single points at those structures, with a free spin and the program's search for lower electronic states, in r²SCAN, r²SCAN+rVV10 and PBEsol at 570 eV, and in HSE06 and DD-PBE0 at 510 eV. (The cutoffs are smooth, and the program's warnings quote their upper ends, 10% higher.) Another method may prefer another site, spin or path than r²SCAN's. DD-PBE0 is PBE0 with 1/ε∞ of exact exchange, here 0.31. A full shell with a wide gap was tested for a magnetic state only in r²SCAN. There is no spin–orbit coupling, and no thermal or zero-point term. A cell's highest filled and lowest empty Kohn–Sham levels are given where they lie at the guest, shifted for its images, which can put them outside the gap.", "cells": "The film is modelled by 6 periodic cells, with no surface, which were chosen from 12 for a low energy and a wide gap. First the learned potential PET-MAD-S 1.6 quenched them from the melt at a median rate of about 60 K/ps, with springs to keep hot anions from pairing. r²SCAN, in an earlier build of our DFT code, then aged each by keeping whichever of over 100 local disturbances lowered it, and r²SCAN+rVV10 relaxed it to zero stress. This record uses 2 of them.", "check_against_measurements": "This film and charge haven't been checked. In the method's main check, which it missed, singly charged ions' barriers in SiO₂ and As₂Se₃ were about a quarter too low. Six looser comparisons were from 56% too low to 31% too high, and four disputed or doubtful measurements were missed by factors of 2 to 9.", "known_errors": "Cells' barriers scatter by a median 21% of their mean. A missed chain leaves a barrier too high, and a missed site too low. Searched twice as hard from another seed, 11 barriers under 2.8 eV moved by a mean of 7% (37% at worst). Higher ones are usually too high: 11 moved by a mean of 12% (39% at worst), mostly downwards. The RPA, at r²SCAN's structures, differed from 113 full shells' barriers by a mean of 4%, and VASP's r²SCAN from 14 barriers by 1%. In cells four times as large, 9 barriers at charge +1 moved by a mean of 1.4%, and 3 other saddles weren't found again. Real films have rarer and deeper traps, and other defects, than a few small cells do.", "film_alone": {"atoms_in_a_cell": {"Al": 48, "N": 16, "O": 48}, "density_g_per_cm3": 3.19, "r²SCAN_permittivity_at_Γ_as_a_median_of_three_cells": {"static": 8.93, "optical": 3.19}, "gap_at_Γ_eV": {"r²SCAN": 3.8, "r²SCAN+rVV10": 3.74, "PBEsol": 3.14, "HSE06": 4.7, "DD-PBE0": 5.99}}, "definitions": "A cell's barrier is the highest top on the lowest chain of hops found that takes the guest from its lowest site to a site at least 10 Å away, and counts from the lowest site. The search, in r²SCAN, pulled the guest from the low sites in many directions, ran elastic bands between some of them, converged the saddles that mattered, and relaxed to both sides of each. The other methods were run only at the first site and r²SCAN's one or two highest tops, so they can miss their own highest. It's that atom's own barrier, with no field and no other defect. The charge is the whole cell's, and the barrier has no correction for its images. The film's strain energy is that of its atoms as they stand, with the guest taken away, over the untouched film. Its lasting change compares the last site with the first, each emptied and relaxed. Two of the film's atoms count as bonded up to 0.33 Å over their covalent radii's sum, unless both are Si, Ge, B or P and they share two or more N, O or C neighbours. A bond is listed as broken or made only if their distance also changes by over 0.5 Å, and a metal's contacts with metals, Si or Ge aren't listed.", "this_charge's_mean_energy_over_the_stablest_at_mid-gap_eV": {"r²SCAN": 0.0, "HSE06": 0.0}, "mean_barrier_eV": {"r²SCAN": 3.25, "r²SCAN+rVV10": 3.26, "PBEsol": 3.07, "HSE06": 3.19, "DD-PBE0": 3.19}, "methods_spread_percent_of_r²SCAN's": 6, "methods_agree_on_the_cells'_order": true, "rates": {"about": "log₁₀ of the rate a second of such a move, from each method's mean barrier, with an assumed prefactor of 10¹³ a second, no field, and the film and the charge unchanged. An error of 0.2 eV is 1.5 powers of ten at 400 °C.", "100 °C": {"r²SCAN": -30.9, "r²SCAN+rVV10": -31.0, "PBEsol": -28.5, "HSE06": -30.1, "DD-PBE0": -30.1, "r²SCAN's_slowest_and_fastest_cells": [-34.6, -27.2]}, "400 °C": {"r²SCAN": -11.3, "r²SCAN+rVV10": -11.4, "PBEsol": -10.0, "HSE06": -10.9, "DD-PBE0": -10.9, "r²SCAN's_slowest_and_fastest_cells": [-13.4, -9.3]}}, "by_cell": {"cell 1": {"search": "3 paths that a learned potential proposed, 385 pulls and 11 bands met 122 sites and 27 converged saddles, in 11,340 force calls, of which the last 4,923 gained little or nothing.", "barrier_eV": {"r²SCAN": 3.53, "r²SCAN+rVV10": 3.51, "PBEsol": 3.3, "HSE06": 3.47, "DD-PBE0": 3.48}, "r²SCAN": {"lowest_site": {"film's_bonds_changed": {"broken": {"Al–N": 2, "Al–O": 3}, "made": {"Al–O": 4, "Al–N": 1}}, "neighbours_Å": "N 2.00, O 2.05, Al 2.96, Al 3.09", "guest's_Bader_charge_e": 0.17, "cell's_moment_μB": 0, "film's_strain_energy_eV": 1.87, "atoms_within_3.6_Å_of_the_guest_xyz": "N -0.73 1.71 -0.74; O 0.73 -1.88 0.34; Al 0.84 2.58 -0.47; Al -0.89 -2.59 0.30; Al 1.90 -1.99 -1.00; Al -0.65 -1.34 -2.56; N -1.78 -2.03 -1.29; Al -2.13 2.12 0.31; N 1.17 -1.24 -2.55; Al 2.99 0.42 0.65; Al -0.97 1.63 -2.58; O -0.46 0.02 3.20; O 3.14 -0.90 -0.47; N 2.61 2.01 -0.21; N 2.32 0.89 2.34; O 0.93 1.64 -2.91; O -1.71 2.25 2.01; O 0.77 3.22 1.21; N -1.74 -2.38 1.99"}, "highest_top": {"distance_from_the_lowest_site_Å": 11.0, "film's_bonds_changed_since_then": {"broken": {"Al–O": 6, "Al–N": 1}, "made": {"Al–N": 2, "Al–O": 6}}, "neighbours_Å": "O 2.05, N 2.22, O 2.40, Al 2.57, Al 2.77, Al 3.05", "guest's_Bader_charge_e": 0.2, "cell's_moment_μB": 0, "highest_filled_level": {"over_the_film's_valence_edge_eV": -0.34, "share_on_the_guest": 0.4}, "lowest_empty_level": {"over_the_film's_valence_edge_eV": 2.64, "share_on_the_guest": 0.27}, "film's_strain_energy_eV": 2.46, "atoms_within_3.6_Å_of_the_guest_xyz": "O -1.71 1.00 0.53; N 0.96 -1.41 1.43; O 1.53 -0.95 -1.60; Al 1.24 -2.23 -0.33; Al 0.01 2.26 1.60; Al -2.63 0.42 -0.80; Al 2.19 0.02 1.76; O 1.73 1.72 1.44; O -1.72 -0.03 -2.27; Al -0.81 -1.00 2.56; O -2.47 -1.40 -0.41; Al 2.70 0.37 -1.10; O -0.05 3.05 -0.02; Al -1.48 -1.85 -1.92; O -0.23 -2.89 -1.07; O -0.54 1.11 2.87; O 1.97 1.81 -1.73; Al -2.41 1.30 2.13"}, "hops": [{"top_eV": 1.35, "neighbours_at_the_top_Å": "N 2.01, N 2.20, O 2.52, Al 2.57, Al 2.62", "next_site_eV": 0.74, "neighbours_there_Å": "N 2.00, O 2.05, Al 2.55, Al 3.14", "guest_moves_Å": 0.1, "film's_largest_move_Å": 0.6, "lesser_sites_passed": 1}, {"top_eV": 1.11, "neighbours_at_the_top_Å": "O 2.15, O 2.41, N 2.45, N 2.46, Al 2.72", "next_site_eV": 0.28, "neighbours_there_Å": "N 1.98, O 2.00, Al 2.38", "guest_moves_Å": 2.1, "film's_largest_move_Å": 0.7}, {"top_eV": 1.87, "neighbours_at_the_top_Å": "O 2.27, N 2.47, Al 2.53, O 2.55, O 2.57", "next_site_eV": 1.31, "neighbours_there_Å": "O 2.06, O 2.09, Al 2.73, Al 2.79", "guest_moves_Å": 3.4, "film's_largest_move_Å": 0.7, "lesser_sites_passed": 2}, {"top_eV": 2.68, "neighbours_at_the_top_Å": "O 2.12, O 2.13, O 2.39, Al 2.83", "next_site_eV": 2.18, "neighbours_there_Å": "O 1.99, O 2.01, O 2.34, Al 2.71", "guest_moves_Å": 3.2, "film's_largest_move_Å": 0.9, "lesser_sites_passed": 2}, {"top_eV": 2.51, "neighbours_at_the_top_Å": "O 2.10, O 2.20, O 2.35, O 2.40, Al 2.51", "next_site_eV": 2.02, "neighbours_there_Å": "O 2.12, O 2.20, O 2.56", "guest_moves_Å": 1.9, "film's_largest_move_Å": 0.4}, {"top_eV": 3.53, "neighbours_at_the_top_Å": "O 2.05, N 2.22, O 2.40, Al 2.57, Al 2.77, Al 3.05", "next_site_eV": 2.85, "neighbours_there_Å": "O 1.99, N 2.00, Al 2.38", "guest_moves_Å": 2.8, "film's_largest_move_Å": 1.3, "lesser_sites_passed": 1}], "film's_bonds_changed_at_the_end": {"broken": {"Al–O": 6, "Al–N": 2}, "made": {"Al–N": 2, "Al–O": 4}}, "lasting_change_in_the_film_eV": -0.47}}, "cell 2": {"search": "5 paths that a learned potential proposed, 331 pulls and 14 bands met 97 sites and 28 converged saddles, in 8,775 force calls, of which the last 4,930 gained little or nothing.", "barrier_eV": {"r²SCAN": 2.98, "r²SCAN+rVV10": 3.01, "PBEsol": 2.83, "HSE06": 2.9, "DD-PBE0": 2.9}, "r²SCAN": {"lowest_site": {"film's_bonds_changed": {"broken": {"Al–O": 2, "Al–N": 1}, "made": {"Al–O": 2}}, "neighbours_Å": "N 2.05, O 2.05", "guest's_Bader_charge_e": 0.18, "cell's_moment_μB": 0, "highest_filled_level": {"over_the_film's_valence_edge_eV": 0.41, "share_on_the_guest": 0.2}, "film's_strain_energy_eV": 1.73, "atoms_within_3.6_Å_of_the_guest_xyz": "N 1.05 0.97 -1.47; O -1.39 -1.05 1.08; Al -0.35 2.13 -1.48; Al 2.22 -0.43 -1.47; O -1.91 1.17 -1.60; O 0.86 -0.91 2.63; N 2.15 -1.98 -0.31; Al -2.03 -2.29 0.01; O 2.37 1.89 0.55; O -0.09 2.14 2.29; O -0.86 -2.69 -1.38; Al -0.91 -1.22 2.75; Al 2.23 -1.64 1.66; Al -3.20 0.50 -0.48; N -0.19 3.33 -0.05; Al 0.74 -3.21 -0.61; Al 1.15 2.91 1.28; Al -1.41 2.87 1.34; Al 0.56 0.83 3.37; Al 2.57 2.10 -1.27; O -3.19 -1.34 -0.93; O -0.53 -0.62 -3.49"}, "highest_top": {"distance_from_the_lowest_site_Å": 6.6, "film's_bonds_changed_since_then": {"broken": {"Al–O": 3}, "made": {"Al–O": 2, "Al–N": 1}}, "neighbours_Å": "O 1.99, O 2.00, Al 2.39", "guest's_Bader_charge_e": 0.15, "cell's_moment_μB": 0, "lowest_empty_level": {"over_the_film's_valence_edge_eV": 2.99, "share_on_the_guest": 0.24}, "film's_strain_energy_eV": 3.22, "atoms_within_3.6_Å_of_the_guest_xyz": "O 1.45 -0.99 0.95; O -1.77 0.59 -0.71; Al -0.53 2.22 0.72; Al 0.09 -2.32 1.01; O -1.66 -1.98 0.54; Al 2.67 -0.58 -0.27; Al -1.17 1.46 -2.13; O 0.34 0.80 -2.74; Al -2.69 -0.96 -0.59; O -0.56 1.60 2.47; O 0.59 -2.94 -0.55; N 2.69 1.16 -0.98; Al 2.42 2.17 0.59; O -0.57 2.93 -1.49; O -0.43 -1.63 -3.01; N 0.96 3.21 0.98"}, "hops": [{"top_eV": 0.57, "neighbours_at_the_top_Å": "O 2.05, N 2.10", "next_site_eV": 0.09, "neighbours_there_Å": "O 2.07, N 2.10, Al 2.54", "guest_moves_Å": 0.1, "film's_largest_move_Å": 1.1}, {"top_eV": 2.34, "neighbours_at_the_top_Å": "O 2.04, O 2.24, O 2.34, Al 2.43, O 2.54", "next_site_eV": 0.79, "neighbours_there_Å": "O 2.03, O 2.04", "guest_moves_Å": 4.5, "film's_largest_move_Å": 0.4, "lesser_sites_passed": 4}, {"top_eV": 2.09, "neighbours_at_the_top_Å": "O 2.22, O 2.32, O 2.38, Al 2.57, Al 2.59, N 2.66, Al 2.90", "next_site_eV": 1.55, "neighbours_there_Å": "O 2.10, O 2.17, O 2.41, Al 2.43, Al 2.99", "guest_moves_Å": 2.5, "film's_largest_move_Å": 1.2, "lesser_sites_passed": 1}, {"top_eV": 2.98, "neighbours_at_the_top_Å": "O 1.99, O 2.00, Al 2.39", "next_site_eV": 2.5, "neighbours_there_Å": "O 2.00, O 2.05, Al 2.54, Al 2.72", "guest_moves_Å": 2.6, "film's_largest_move_Å": 1.4, "lesser_sites_passed": 4}, {"top_eV": 2.88, "neighbours_at_the_top_Å": "O 2.05, O 2.34, O 2.45, Al 2.60, Al 2.66", "next_site_eV": 2.04, "neighbours_there_Å": "O 1.96, O 1.99, Al 2.46, N 2.65", "guest_moves_Å": 1.4, "film's_largest_move_Å": 1.3, "lesser_sites_passed": 1}, {"top_eV": 2.72, "neighbours_at_the_top_Å": "O 2.03, O 2.23, N 2.23, Al 2.71", "next_site_eV": 0.09, "neighbours_there_Å": "O 2.07, N 2.10, Al 2.54", "guest_moves_Å": 2.5, "film's_largest_move_Å": 0.6}], "film's_bonds_changed_at_the_end": {"broken": {"Al–O": 2}, "made": {"Al–O": 1, "Al–N": 1}}, "lasting_change_in_the_film_eV": -0.74}}}, "doubts": ["Some of these results are doubtful; see the notes after them."], "notes_on_the_results": {"doubts": ["In cell 1 a clearly lower chain also goes 10 Å, but was followed only as far as a shallow site, so the barrier may be too high.", "In the single step over the highest top in cell 2, one of the film's atoms moves 0.7 Å, and the guest only 0.3 Å. That may be what frees the guest, or a lower chain may avoid it."]}, "run_times": ["further relaxations at one charge, in r²SCAN at the searches' cutoff, in our DFT code, 2 runs (113 atoms): 53 to 66 s each on one H100.", "a stretch of the search for hops, in r²SCAN at the searches' cutoff, in our DFT code, 4 runs (113 atoms): 320 to 758 s each on one H100.", "searches for saddles and their ends with a learned potential, and not DFT, 4 runs (113 atoms): 326 to 435 s each on one shared H100.", "saddles from proposed paths, in r²SCAN at the searches' cutoff, in our DFT code, 2 runs (113 atoms): 62 to 66 s each on one H100.", "bands that could complete a lower chain, in r²SCAN at the searches' cutoff, in our DFT code (113 atoms): 21 s on one H100.", "single points in r²SCAN, with the search for lower states, in our DFT code, 8 runs (112 to 113 atoms): 68 to 345 s each on 8 vCPUs (AMD EPYC 9755).", "single points in r²SCAN, then r²SCAN+rVV10, then PBEsol, with the search for lower states, in our DFT code, 5 runs (113 atoms): 89 to 123 s each on 8 vCPUs (AMD EPYC 9755).", "single points in HSE06, then DD-PBE0, with the search for lower states, in our DFT code, 5 runs (113 atoms): 14 to 21 s each on one H100.", "relaxations of the film with the guest taken out, in r²SCAN at the searches' cutoff, in our DFT code, 2 runs (112 atoms): 108 to 121 s each on 4 vCPUs (AMD EPYC 9755)."]}